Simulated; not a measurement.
{"formula": "Sr3Cr2O6", "space_group": "I4/mmm", "property": "magnetic ground state among collinear orders", "method": {"name": "r²SCAN+U (U = 1 eV on Cr)", "program": "dft", "known_error": "On oxides and halides with a U in our tests, it told rightly whether a magnet has a net moment or is an antiferromagnet in 158 of 184, missed measured ordered moments by 0.3 μB on average, and gave an order to 10 of 11 that really have none. Its competing phases and elements may have used one too. Put on one zero, their energies agreed within 0.13 meV per atom in nine of ten, but about one magnetic run in fifty ended in another state."}, "notes": ["The moments are spins alone, and a site's is that within a sphere whose radius is about 0.4 of its atom's shortest bond."], "caution": "Some of these results are doubtful; see the notes after them.", "values": {"magnetic_order": "antiferromagnetic", "kind_of_order_is_decided_in_this_method": false, "net_moment_μB_per_formula_unit": 0.0, "site_moments_μB": {"Cr": [2.3, -2.3]}, "list_of_orders": [{"order": "the ground state's order (spins opposed in none of the Cr–Cr pairs at 3.89 Å, none at 4.03 Å and all at 6.51 Å)", "energy_meV_per_magnetic_atom": -1.2}, {"order": "spins opposed in none of the Cr–Cr pairs at 3.89 Å, all at 4.03 Å and all at 6.51 Å", "energy_meV_per_magnetic_atom": -0.9}, {"order": "parallel spins", "energy_meV_per_magnetic_atom": 0}, {"order": "spins opposed in none of the Cr–Cr pairs at 3.89 Å, all at 4.03 Å and none at 6.51 Å", "energy_meV_per_magnetic_atom": 0.3}, {"order": "spins opposed in all of the Cr–Cr pairs at 3.89 Å, all at 4.03 Å and half at 6.51 Å", "energy_meV_per_magnetic_atom": 18.6}]}, "structure": {"cell": {"a": 3.894, "c": 19.852}, "sites": [["Sr", "2a", 0, 0, 0], ["Sr", "4e", 0, 0, 0.1806], ["Cr", "4e", 0, 0, 0.3985], ["O", "4e", 0, 0, 0.3044], ["O", "8g", 0, 0.5, 0.0855]], "relaxed_in": "r²SCAN+U (U = 1 eV on Cr)", "starting_structure": "a calculated one from the Open Quantum Materials Database"}, "ground_state": {"method": "r²SCAN+U", "program": "dft", "energy_above_hull_meV_per_atom": 40}, "notes_on_the_results": {"notes": ["By their coarse meshes of k-points, the list's energies can be several meV off.", "Another structure of this formula, one from our own calculations in space group R-3c, lies 37 meV per atom below the crystal.", "The magnetic order is undecided, since the lowest states are too close to rank with confidence. One of them has a net moment of 6.0 μB per formula unit, and the values are for another. Spins are parallel out to 5.60 Å, and opposed in all of the Cr–Cr pairs at 6.51 Å and in none at 6.82 Å. The spins form (001) layers 4.0 to 5.9 Å apart, two up and two down. The pairs that O bridges at over 140° are Cr–O–Cr at 3.89 Å (162°), all parallel.", "This is the lowest state found from ten collinear starts. The list's distances and energies, per Cr, are from rougher runs with fewer k-points, on the structure relaxed from parallel spins. With the full k-points, and relaxed only where that promised a gain, this state lies 1.1 meV per Cr below parallel spins. Relaxing this order promised next to no gain, so its structure is the one to which the parallel start relaxed. The list leaves out further states, from +6.1 up.", "The electrons with a U may settle in several states, and this is the lowest that a search found in this cell.", "The crystal comes out as a metal with its U, which suits insulators: a U favours moments, and an order of charges or orbitals that would open a gap can be missed."]}}